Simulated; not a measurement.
{"formula": "K2SnS3", "space_group": "P-1", "property": "Mössbauer parameters", "of": {"nucleus": "119Sn"}, "method": {"name": "r²SCAN+rVV10", "program": "dft", "known_error": "In our tests its isomer shifts missed 27 measured ones by 0.12 mm/s on average, and its splittings were typically a quarter off, and too large for tin(II)."}, "notes": ["The parameters are for atoms at rest. Velocities are for the γ ray of 23.87 keV. The splitting has the sign of eQVzz, for the excited level's tabulated quadrupole moment Q of −132 mb (Stone, IAEA, INDC(NDS)-0833, 2021).", "The isomer shift is against CaSnO₃ or SnO₂, from the density at the nucleus by a straight line that is fitted to the measured shifts of 27 sites. How well it ranks similar crystals hasn't been tested.", "Spin–orbit coupling is left out, which can move the gradients at and beside Sn. In our tests it moved some heavy elements' by next to nothing, and Bi's in Bi₂Se₃ by over half.", "Where the asymmetry is near 1, the signs and Vzz's axis say little.", "The remaining notes are on the crystal's structure and ground state.", "The gap in r²SCAN+rVV10 is typically 20 to 30% too narrow, by our tests."], "values": {"sites": {"Sn": {"isomer_shift_mm_per_s": 1.29, "quadrupole_splitting_mm_per_s": 1.33, "Vzz_1e21_V_per_m2": -14.0, "asymmetry": 0.96, "Vzz_axis": "at 29° to its shortest bond (to S)"}}}, "structure": {"cell": {"a": 6.647, "b": 7.378, "c": 8.154, "alpha": 75.6, "beta": 73.99, "gamma": 67.44}, "sites": [["K", "2i", 0.0909, 0.2087, 0.1239], ["K", "2i", 0.3611, 0.5329, 0.3073], ["Sn", "2i", 0.3501, 0.0658, 0.6941], ["S", "2i", 0.1471, 0.3993, 0.7179], ["S", "2i", 0.2751, 0.9433, 0.4671], ["S", "2i", 0.3667, 0.8156, 0.9368]], "relaxed_in": "r²SCAN+rVV10", "starting_structure": "a calculated one from the Materials Project"}, "ground_state": {"method": "r²SCAN+rVV10", "program": "dft", "energy_above_hull_meV_per_atom": 0, "magnetic_order": "none"}, "notes_on_the_results": {"notes": ["By Löwdin's projections, Sn's valence shell holds 1.15 s and 2.04 p electrons, of which the p orbital along the axis of Vzz holds 0.71 electrons, and the two across it 0.67 each on average. These counts move charge from anions to cations, so they compare only between sites with like neighbours, and to about 0.03 electron. In our tests an imbalance of under 0.2 electron followed the gradient poorly. In a few test crystals an s electron was worth about +3.6 mm/s of shift, and a p electron −0.4."]}, "run_times": {"this_property": ["r²SCAN+rVV10 single point with electric field gradients (12 atoms, 120 k-points): 11 s on 16 vCPUs (AMD EPYC).", "r²SCAN+rVV10 single point (12 atoms, 120 k-points): 19 s on 16 vCPUs (AMD EPYC).", "Together these used 8.0 vCPU-minutes."]}}